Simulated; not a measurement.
{"formula": "NaSnSbTe3", "space_group": "P3m1", "property": "Mössbauer parameters", "of": {"nucleus": "121Sb"}, "method": {"name": "r²SCAN+rVV10", "program": "dft", "known_error": "In our tests its isomer shifts missed 16 measured ones by 0.5 mm/s on average, and its quadrupole couplings missed 83 measured ones of various elements, three of them Sb's, by 10% in the median."}, "notes": ["The parameters are for atoms at rest. Velocities are for the γ ray of 37.13 keV. The coupling is eQVzz, for the ground level's tabulated quadrupole moment Q of −543 mb (Stone, IAEA, INDC(NDS)-0833, 2021).", "The isomer shift is against InSb, from the density at the nucleus by a straight line that is fitted to the measured shifts of 16 sites. In our tests that line put InSb itself at +0.47 mm/s, and not at zero. How well it ranks similar crystals hasn't been tested.", "Spin–orbit coupling is left out, which can move the gradients at and beside Sn, Sb and Te. In our tests it moved some heavy elements' by next to nothing, and Bi's in Bi₂Se₃ by over half.", "The remaining notes are on the crystal's structure and ground state.", "The ground state's two gaps alone don't show whether spin–orbit coupling has inverted the bands.", "Without spin–orbit coupling, a narrow gap in r²SCAN+rVV10 of a compound of Sb, Te, Hg or Tl can be too wide as well as too narrow.", "With spin–orbit coupling a gap in r²SCAN+rVV10 is usually too narrow, unless the bands are inverted, so it needn't be nearer the real one than the gap without."], "values": {"sites": {"Sb": {"isomer_shift_mm_per_s": -6.85, "quadrupole_coupling_mm_per_s": -0.42, "Vzz_1e21_V_per_m2": 0.96, "asymmetry": 0, "Vzz_axis": "along c"}}}, "structure": {"cell": {"a": 4.401, "c": 11.261}, "sites": [["Na", "1a", 0, 0, 0], ["Sn", "1b", "1/3", "2/3", 0.3245], ["Sb", "1c", "2/3", "1/3", 0.6669], ["Te", "1a", 0, 0, 0.5115], ["Te", "1b", "1/3", "2/3", 0.8232], ["Te", "1c", "2/3", "1/3", 0.1755]], "relaxed_in": "r²SCAN+rVV10", "starting_structure": "a calculated one, made by putting other elements into a structure from the Materials Project or the Crystallography Open Database and relaxing it with the learned potential PET-OMat"}, "ground_state": {"method": "r²SCAN+rVV10", "program": "dft", "energy_above_hull_meV_per_atom": 0, "magnetic_order": "none"}, "notes_on_the_results": {"notes": ["By Löwdin's projections, Sb's valence shell holds 1.95 s and 2.68 p electrons, of which the p orbital along the axis of Vzz holds 0.89 electrons, and the two across it 0.90 each on average. These counts move charge from anions to cations, so they compare only between sites with like neighbours, and to about 0.03 electron. In our tests an imbalance of under 0.2 electron followed the gradient poorly. In a few test crystals an s electron was worth about −19 mm/s of shift, and a p electron +1."]}, "run_times": {"this_property": ["r²SCAN+rVV10 single point with electric field gradients (6 atoms, 243 k-points): 11 s on 4 vCPUs (AMD EPYC).", "r²SCAN+rVV10 single point (6 atoms, 243 k-points): 15 s on 4 vCPUs (AMD EPYC).", "Together these used 1.7 vCPU-minutes."]}}